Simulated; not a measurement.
{"title": "Selective deposition: binding and first reactions of OctSH [1-octanethiol] on bare Mo(110)", "notation": "A star marks what is bound to the surface.", "series": [{"series": "Selective deposition: OctSH [1-octanethiol] on each surface", "what_changes": "the surface"}, {"series": "Selective deposition: each inhibitor on bare Mo(110)", "what_changes": "the inhibitor"}], "method": {"slab": "The slab was cut from the bulk crystal, with 4 atomic layers. The lowest 2 are held at the bulk's places. Its pattern was then repeated in a wider cell. For this record DFT relaxed all but the 44 held atoms of the slab's 88 (Mo₈₈), in a periodic cell of 12.96 by 13.34 Å at 117° (1.54 nm²) that is 30 Å high.", "dft": "Plane-wave PAW DFT, with a cutoff of 510 eV (around which the plane waves fade out), a 3×3 mesh of k-points shifted from Γ by 0.5 and 0.5 of a step, Gaussian smearing of 0.2 eV and a dipole correction. Each gas is one molecule in a box, at the same cutoff. Structures were converged on r²SCAN+rVV10's own forces, to 0.03 eV/Å unless a doubt says otherwise, by our optimiser, in which a learned potential only chooses the next point. Each energy is then a single point with a search for lower electronic states, magnetic ones included. The values in optB88-vdW, rev-vdW-DF2 and RPBE are such single points on r²SCAN+rVV10's structures, and not those methods' own minima or saddles. RPBE has no dispersion term, so can put a state that dispersion binds, as it does a large adsorbed molecule, far too high.", "search_for_poses": "Poses of the whole molecule were proposed by the learned potential PET-MAD-S 1.6.0 and another learned potential, from 240 starts and by brief heating. DFT relaxed 7 of the lowest. The bound state is the lowest that stayed whole, of those and of the reactions' own starts, and a lower one may exist.", "search_for_reactions": "The sorts of reaction were chosen by rule, from the molecule's groups and the face's sites. Each was searched with the potential PET-MAD (PET-MAD-S 1.6, learned from r²SCAN without spin), with D3(BJ) added, from many docked starts at a few sites of each kind and from the lowest poses, by climbing from half-made bonds and by driving them. DFT followed the likeliest paths of the likeliest sorts, going by their tops and by how firmly their products are held. A product is its own path's, and a lower one may lie at another site. A saddle has a negative curvature in DFT, and was followed down on both sides. No barrier was searched for between the gas, the bound state and a path's own start. A lower path, or another reaction altogether, may exist.", "warnings": "The optimiser's points go through the program's interface for dynamics, which can warn of a trajectory's energy whenever the search jumps to an unrelated structure. A real change of electronic state at a given structure shows against its single point, and is then listed as a doubt.", "states": "All of these are r²SCAN+rVV10's, unless a key names another method. An atom's number is its place in the cell, and a bonded neighbour is any atom within about 1.3 times the sum of the covalent radii, which at a saddle can be a mere contact. Energies count from the surface before the step, with any arriving gas far away. An imaginary wavenumber is from DFT's curvature along a direction that the optimiser's model gave, so its size is a lower limit. Where a molecule has no bound empty level, its LUMO is a state of its box. A d band's centre is taken from 10 eV below the Fermi level to 5 eV above. The dipole is the whole cell's, and is positive where its positive end is on top. Positions are those of the molecule and the atoms that hold it, with the vacuum along +z."}, "known_errors": ["This method's transition states missed our check against measurements: r²SCAN+rVV10 put 18 of 19, mostly of small molecules on silicon and metals, lower against the gas than experiments do, and was off by 0.38 eV on average (76% of their mean size, or 3.7 decades in a rate at 250 °C), and rev-vdW-DF2 by 0.30 eV (59%). A second check judged r²SCAN+rVV10's mean errors by pass marks that we fixed beforehand. Its measurements are mostly of small molecules, and its desorptions mostly of weakly bound ones, near 200 K. The 55 free-energy barriers to desorption from metals were 22% off, mostly too high, which passes, but is no better than guessing one value for all (rev-vdW-DF2 was 30% off, mostly too low, and misses). Without Au and Ag r²SCAN+rVV10's error is 32%, which would miss. The 31 on bare oxides and graphite were 18% off, which passes (rev-vdW-DF2 was 29% off, and misses). The 20 prefactors of desorption were 1.5 decades off, mostly too high, which only just passes, but is no better than guessing one value for all. The 16 free-energy barriers to a first reaction on metals were 26% off, mostly too low, which misses (rev-vdW-DF2 was 26% off, mostly too low, and misses). The 14 free-energy barriers to a layer's decomposition on metals were 51% off, mostly too high, which misses, and is no better than guessing one value for all (rev-vdW-DF2 was 50% off, and misses). The worst was four times too high, in a perfect layer that left its fragments no free site, and 3 more layers gave no value. The 10 chances that a precursor reacts at a collision were 4.2 decades off, too high in 8, which misses, and is no better than guessing one value for all (rev-vdW-DF2 was 4.0 decades off, too high in 8, and misses). About half of those references are our estimates from the dose that saturates a face, whereas the calculation is for its best site. The 12 chances that H₂ or CH₄ reacts at a collision with a metal were 1.6 decades off, too high in 12, which passes (rev-vdW-DF2 was 1.0 decades off, too high in 10, and passes). The 43 full layers' densities were 27% off, which misses. On metals the outcome was right for 42 of 43 molecules that react on heating, and 18 of 27 that leave whole, which misses. Another 5 of its slowest cases hadn't ended. No rate was checked for a precursor of Mo, Ru or Hf, on a native oxide, or for any precursor on a layer.", "In r²SCAN+rVV10, 39 bound states moved by 0.02 eV on average (1% of the binding), and by 0.2 eV at most. The tops of 34 fastest reactions moved by 0.11 eV (11% of the barrier): four were lower by 0.1 to 0.5 eV, and three were higher, the worst by 0.8 and 1.2 eV. Once a slower reaction's top fell by 0.5 eV, which made it the fastest. Both searches share their potentials and their rules for sites, so they can miss the same path.", "Outside the rates, energies are electronic ones, extrapolated to no smearing, with no zero-point, thermal or entropy terms and no spin–orbit coupling. They hold for this slab and coverage, and the slab's size wasn't varied for this case.", "The face is one ideal slab, without steps, defects or impurities other than any that its description names, and it carries one such molecule in each cell.", "These are calculated steps on ideal slabs, and no forecast of whether or where a film grows, even where the methods agree. A rule that we built on such steps called 22 of 50 published cases of selective deposition rightly (44%), where always saying “no selectivity” gets 25."], "binding": {"value": {"quantity": "adsorption energy, which is negative where it binds. With its sign turned it's the barrier to desorption, if none lies in the way of adsorption", "eV": {"r²SCAN+rVV10": -2.55, "optB88-vdW": -2.32, "rev-vdW-DF2": -2.26, "RPBE": -0.38}, "agreement": "The slab's 3 methods with dispersion agree on the sign, and span 0.29 eV, or 11% of r²SCAN+rVV10's value. RPBE, without dispersion, has the same sign as r²SCAN+rVV10."}, "relaxed_poses_above_the_lowest_in_r²SCAN+rVV10_eV": "0.00 (it reacted), 0.02 (it reacted), 0.75 (it reacted), 1.76, 1.77, 1.85, 1.90. These are the relaxations' own energies, before any search for a lower magnetic state.", "held_by": "2 bonds between its S and the face's Mo", "shortest_distances_Å": {"its S to the face's Mo": 2.42}, "states": {"the surface alone": {"bonded_neighbours_Å": {"Mo67": "10 Mo at 2.65 to 3.14", "Mo70": "10 Mo at 2.65 to 3.14"}, "bader_charges_e": {"Mo67": -0.06, "Mo70": -0.06}, "work_function_eV": 4.75, "d_band_centres_from_the_fermi_level_eV": {"Mo67": -0.33, "Mo70": -0.33}, "dipole_e_Å": 0.1}, "the free molecule": {"bonded_neighbours_Å": {"S97": "H115 1.34, C96 1.82"}, "bader_charges_e": {"S97": 0.0}, "homo_lumo_gap_eV": {"r²SCAN+rVV10": 5.35}}, "the bound molecule": {"bonded_neighbours_Å": {"Mo67": "S97 2.42, 10 Mo at 2.67 to 3.16", "Mo70": "S97 2.45, 10 Mo at 2.69 to 3.17", "S97": "H115 1.36, C96 1.87, Mo67 2.42, Mo70 2.45"}, "bader_charges_e": {"Mo67": 0.13, "Mo70": 0.12, "S97": -0.27, "sum over the atoms from the gas": -0.33}, "work_function_eV": 3.76, "dipole_e_Å": 0.93}}, "vibrations": {"method": "r²SCAN+rVV10, harmonic, with imaginary wavenumbers written as negative", "moving_atoms": "C8H18S", "zero_point_energy_less_the_reactants_eV": -0.04, "wavenumbers_per_cm": [3103, 3080, 3039, 3035, 3030, 3022, 3016, 3008, 3001, 2998, 2971, 2948, 2944, 2898, 2846, 2835, 2830, 2438, 1481, 1476, 1467, 1459, 1449, 1441, 1440, 1437, 1428, 1391, 1386, 1376, 1369, 1338, 1323, 1317, 1308, 1298, 1285, 1261, 1245, 1221, 1196, 1175, 1126, 1103, 1078, 1070, 1055, 1045, 1029, 1010, 981, 923, 903, 891, 821, 797, 737, 703, 698, 574, 520, 496, 473, 378, 318, 271, 266, 254, 218, 202, 175, 168, 145, 126, 111, 95, 70, 54, 50, 42, 23]}, "positions_Å": "Mo67 6.14 6.51 12.64; Mo70 3.41 5.89 12.66; C89 -4.17 6.67 16.15; C90 -2.78 6.09 16.32; C91 -1.69 7.14 16.22; C92 -0.29 6.58 16.42; C93 0.81 7.61 16.23; C94 2.20 7.02 16.40; C95 3.32 8.00 16.07; C96 4.69 7.36 16.04; S97 4.83 6.12 14.64; H98 -4.94 5.90 16.13; H99 -4.25 7.23 15.20; H100 -4.41 7.39 16.94; H101 -2.71 5.58 17.29; H102 -2.61 5.32 15.56; H103 -1.87 7.95 16.93; H104 -1.75 7.61 15.22; H105 -0.13 5.76 15.71; H106 -0.21 6.14 17.42; H107 0.66 8.46 16.91; H108 0.72 8.03 15.21; H109 2.33 6.65 17.43; H110 2.28 6.15 15.74; H111 3.11 8.46 15.08; H112 3.34 8.83 16.78; H113 4.91 6.80 16.94; H114 5.48 8.09 15.85; H115 5.02 5.03 15.43"}, "reactions": [{"sort": "scission of its S–H bond", "equation": "OctSH → C₈H₁₇S* + H*, by S–H scission", "reacting_bonds": {"where_the_path's_search_began": "over one Mo atom", "bonds_to_break": ["S97–H115"], "pairs_that_the_search_drew_together": ["H115–Mo87", "S97–Mo87"]}, "outcome": "No barrier was found along this path. DFT followed it downhill to the reacted state. It starts 0.53 eV below the reactants apart, with the gas's nearest atom 3.9 Å from one of the surface's.", "doubts": ["Some of these results are doubtful; see the notes after them."], "values": [{"quantity": "reaction energy with all the products on the surface, from the reactants apart", "eV": {"r²SCAN+rVV10": -4.33, "optB88-vdW": -3.88, "rev-vdW-DF2": -3.86, "RPBE": -1.89}, "agreement": "The slab's 3 methods with dispersion agree on the sign, and span 0.47 eV, or 11% of r²SCAN+rVV10's value. RPBE, without dispersion, has the same sign as r²SCAN+rVV10."}], "states": [{"state": "the path's start", "is": "no minimum, but the point from which DFT's free relaxation began, as the potential's search placed it", "energy_eV": -0.53, "lengths_Å": {"S97–H115": 1.34, "H115–Mo87": 3.95, "S97–Mo87": 3.98}}, {"state": "the path's end", "is": "a minimum", "energy_eV": -4.33, "lengths_Å": {"S97–H115": 3.74, "H115–Mo87": 1.91, "S97–Mo87": 2.66}, "bonded_neighbours_Å": {"Mo87": "H115 1.91, S97 2.66, 10 Mo at 2.73 to 3.16", "S97": "C96 1.86, Mo67 2.39, Mo69 2.40, Mo87 2.66, Mo70 2.81", "H115": "Mo87 1.91, Mo86 2.05, Mo82 2.05"}, "bader_charges_e": {"Mo87": 0.3, "S97": -0.72, "H115": -0.5, "sum over the atoms from the gas": -1.21}, "work_function_eV": 3.78, "dipole_e_Å": 0.9, "other_bonds_since_the_reactants": "Mo67–S97, Mo69–S97, Mo70–S97, Mo82–H115 and Mo86–H115 formed"}], "positions_Å": {"the path's end": "Mo67 6.15 6.42 12.56; Mo69 3.75 8.67 12.58; Mo70 3.44 5.94 12.67; Mo82 9.14 9.71 12.62; Mo86 6.88 11.86 12.61; Mo87 6.47 9.15 12.71; C89 10.32 0.21 15.96; C90 10.07 1.71 15.95; C91 8.60 2.09 16.06; C92 8.36 3.59 16.13; C93 6.90 3.97 16.32; C94 6.68 5.47 16.35; C95 5.21 5.87 16.48; C96 4.96 7.33 16.15; S97 5.02 7.59 14.31; H98 11.37 -0.03 15.82; H99 9.75 -0.28 15.16; H100 9.98 -0.23 16.90; H101 10.64 2.19 16.75; H102 10.49 2.16 15.02; H103 8.17 1.60 16.94; H104 8.05 1.66 15.20; H105 8.73 4.06 15.20; H106 8.96 4.02 16.93; H107 6.51 3.50 17.24; H108 6.30 3.53 15.50; H109 7.25 5.92 17.17; H110 7.09 5.89 15.43; H111 4.60 5.24 15.82; H112 4.85 5.68 17.50; H113 5.71 8.00 16.57; H114 3.96 7.67 16.44; H115 7.54 10.30 13.78"}, "notes_on_the_results": {"doubts": ["In the path's start the molecule comes within 3.0 Å of its periodic image, so the values are those of a crowded layer."]}}, {"sort": "scission of one of its C–H bonds", "equation": "OctSH → C₈H₁₇S* + H*, by C–H scission", "reacting_bonds": {"where_the_path's_search_began": "at a C bonded to one C, two H and one S, over one Mo atom", "bonds_to_break": ["C96–H114"], "pairs_that_the_search_drew_together": ["H114–Mo70", "C96–Mo70"]}, "outcome": "One saddle was found on the path.", "values": [{"quantity": "barrier, from the bound molecule to the highest saddle", "eV": {"r²SCAN+rVV10": 0.8, "optB88-vdW": 0.87, "rev-vdW-DF2": 0.77, "RPBE": 0.92}, "agreement": "The slab's 3 methods with dispersion span 0.10 eV, or 12% of r²SCAN+rVV10's value."}, {"quantity": "energy of the highest saddle, from the reactants apart", "eV": {"r²SCAN+rVV10": -1.76, "optB88-vdW": -1.45, "rev-vdW-DF2": -1.49, "RPBE": 0.54}, "agreement": "The slab's 3 methods with dispersion agree on the sign, and span 0.31 eV, or 18% of r²SCAN+rVV10's value. RPBE, without dispersion, has the opposite sign to r²SCAN+rVV10."}, {"quantity": "reaction energy with all the products on the surface, from the reactants apart", "eV": {"r²SCAN+rVV10": -2.78, "optB88-vdW": -2.42, "rev-vdW-DF2": -2.43, "RPBE": -0.32}, "agreement": "The slab's 3 methods with dispersion agree on the sign, and span 0.36 eV, or 13% of r²SCAN+rVV10's value. RPBE, without dispersion, has the same sign as r²SCAN+rVV10."}], "states": [{"state": "the saddle", "is": "a saddle", "energy_eV": -1.76, "lengths_Å": {"C96–H114": 1.44, "H114–Mo70": 1.8, "C96–Mo70": 2.42}, "imaginary_wavenumber_per_cm": 1061, "bonded_neighbours_Å": {"Mo70": "H114 1.80, C96 2.42, 10 Mo at 2.69 to 3.15, S97 2.80", "C96": "H113 1.09, C95 1.52, S97 1.82, Mo70 2.42", "H114": "Mo70 1.80"}, "bader_charges_e": {"Mo70": 0.21, "C96": -0.26, "H114": -0.11, "sum over the atoms from the gas": -0.66}, "work_function_eV": 3.86, "dipole_e_Å": 0.84, "other_bonds_since_the_reactants": "Mo67–S97, Mo70–S97 and Mo75–S97 formed"}, {"state": "the path's end", "is": "a minimum", "energy_eV": -2.78, "lengths_Å": {"C96–H114": 2.64, "H114–Mo70": 1.97, "C96–Mo70": 2.28}, "bonded_neighbours_Å": {"Mo70": "H114 1.97, C96 2.28, 10 Mo at 2.75 to 3.17, S97 2.88", "C96": "H113 1.09, C95 1.52, S97 1.77, Mo70 2.28", "H114": "Mo74 1.93, Mo73 1.97, Mo70 1.97"}, "bader_charges_e": {"Mo70": 0.4, "C96": -0.35, "H114": -0.48, "sum over the atoms from the gas": -1.17}, "work_function_eV": 3.93, "dipole_e_Å": 0.77, "other_bonds_since_the_reactants": "Mo67–S97, Mo70–S97, Mo73–H114, Mo74–H114 and Mo75–S97 formed"}]}], "other_sorts_that_were_searched": [{"sort": "scission of its C–S bond", "equation": "OctSH → SH* + C₈H₁₇*", "outcome": "The potential ranked it behind those above, so DFT didn't follow it."}], "rates": {"about": "Rates are by transition-state theory, from each named method's energies on r²SCAN+rVV10's structures, with a value for each temperature. The spread is the range of the methods' logarithms. rev-vdW-DF2 and optB88-vdW are close kin, so their agreement shows little. Gases are ideal, with their translation, rigid rotation, symmetry number and spin. Calculated vibrations are r²SCAN+rVV10's harmonic ones, of the whole molecule and of the surface's light atoms that it engages. A small imaginary one counts as real, and any under 50 cm⁻¹ is raised to that. Estimated vibrations come from a rule of ours, which turns a gas's rigid motions into soft vibrations and is fitted to calculated ones, so their prefactors are only typical ones. On 919 calculated states, most of them outside that fit, it misses the free energy's thermal part by 12% on average (about 13-fold in a rate at 280 °C), and by far more with bulky ligands, so it's shifted to match a like calculated state where there is one. Every site is taken to cover 0.2 nm², to match the calculated one, to ignore its neighbours and to trap each molecule that strikes it while it's empty. Desorption follows from that by detailed balance. “At once” marks a constant over kT/h, about 10¹³ s⁻¹, where this theory fails and no spread is given. A reaction's rate is how fast an unreacted site is converted for good, if that were its only reaction. A product can fall back until its by-product leaves, or until a further step uses it up, which is assumed to take a second. Only the time that a site spends unreacted is counted, so a rate can exceed that step's. A reaction with no barrier, whose product lies below the bound molecule, is taken straight from the gas, with no wait as that molecule, so its rate is an upper limit. An H atom that splits off an arriving molecule on a metal is assumed not to return. The rate includes the wait for a molecule, so it can't exceed the collisions, and methods that all reach that limit may still differ on the barrier. Tunnelling, other conformers and a weakly bound molecule's free gliding are left out, so the spread isn't the whole error. These are single steps on an ideal face, and not rates of growth.", "celsius": [150, 250, 350, 450], "gas_pressure_Pa": 10, "log10_collisions_with_a_site_per_second": [4.3, 4.3, 4.2, 4.2], "the_whole_molecule": {"vibrations": "calculated", "entropy_of_adsorption_J_per_mol_K_at_250_C_and_1_bar": -224, "desorption": {"log10_prefactor_per_second_at_250_C": 19.8, "arrhenius_activation_energy_eV_at_250_C": {"r²SCAN+rVV10": 2.54, "rev-vdW-DF2": 2.24, "optB88-vdW": 2.31}, "log10_rate_constant_per_second": {"r²SCAN+rVV10": [-10.4, -4.6, -0.7, 2.0], "rev-vdW-DF2": [-7.0, -1.8, 1.6, 4.1], "optB88-vdW": [-7.7, -2.4, 1.1, 3.7], "spread": [3.4, 2.8, 2.3, 2.1]}}, "log10_share_of_sites_taken_if_it_did_not_react": {"r²SCAN+rVV10": [0.0, 0.0, 0.0, 0.0], "rev-vdW-DF2": [0.0, 0.0, 0.0, -0.2], "optB88-vdW": [0.0, 0.0, 0.0, -0.1], "spread": [0.0, 0.0, 0.0, 0.2]}}, "reactions": [{"equation": "OctSH → C₈H₁₇S* + H*, by S–H scission", "note": "No barrier was found on the path to its product, so its rate is an upper limit.", "vibrations": "calculated", "log10_chance_that_a_colliding_molecule_reacts_before_it_leaves": {"r²SCAN+rVV10": [0.0, 0.0, 0.0, 0.0], "rev-vdW-DF2": [0.0, 0.0, 0.0, 0.0], "optB88-vdW": [0.0, 0.0, 0.0, 0.0], "spread": [0.0, 0.0, 0.0, 0.0]}, "log10_rate_per_site_per_second_if_it_were_the_only_reaction": {"r²SCAN+rVV10": [4.3, 4.3, 4.2, 4.2], "rev-vdW-DF2": [4.3, 4.3, 4.2, 4.2], "optB88-vdW": [4.3, 4.3, 4.2, 4.2], "spread": [0.0, 0.0, 0.0, 0.0]}}, {"equation": "OctSH → C₈H₁₇S* + H*, by C–H scission", "note": "By r²SCAN+rVV10 at 150 °C its H could return within a second, so its rate holds only if that H is carried off.", "vibrations": "calculated and estimated", "over_its_transition_state_from_the_bound_molecule": {"log10_prefactor_per_second_at_250_C": 13.0, "log10_rate_constant_per_second": {"r²SCAN+rVV10": [4.0, 5.7, 6.9, 7.8], "rev-vdW-DF2": [4.4, 6.0, 7.1, 8.0], "optB88-vdW": [3.1, 5.0, 6.3, 7.2], "spread": [1.3, 1.0, 0.8, 0.8]}}, "log10_rate_per_site_per_second_if_it_were_the_only_reaction": {"r²SCAN+rVV10": [3.8, 4.3, 4.2, 4.2], "rev-vdW-DF2": [4.1, 4.3, 4.2, 4.2], "optB88-vdW": [3.1, 4.2, 4.2, 4.2], "spread": [1.0, 0.1, 0.0, 0.0]}}]}, "run_times": ["placing of the adsorbate's starts, by geometry alone: 5 s on 4 vCPUs (AMD EPYC).", "relaxations with a learned potential, and not DFT, 2 runs (115 atoms): 2 to 45 s each on one shared H100.", "anneals by molecular dynamics, and relaxations with a learned potential, and not DFT, 3 runs (115 atoms): 21 to 57 s each on one shared H100.", "search for poses with the learned potential PET-MAD-S 1.6.0 and D3 (115 atoms): 1,060 s on 16 vCPUs (AMD EPYC).", "r²SCAN+rVV10 relaxation, with the learned potential PET-MAD choosing the steps, 9 runs (88 to 115 atoms): 127 to 1,213 s each on 32 vCPUs (AMD EPYC, Intel Xeon).", "r²SCAN+rVV10 single point, with a search for lower electronic states, 8 runs (88 to 115 atoms): 591 to 2,487 s each on 32 vCPUs (AMD EPYC, Intel Xeon).", "r²SCAN+rVV10 relaxation of a molecule in the DFT code, with the learned potential PET-MAD choosing the steps (27 atoms): 31 s on 8 vCPUs (AMD EPYC).", "r²SCAN+rVV10 single point of a molecule in the DFT code, with a search for lower electronic states (27 atoms): 34 s on 8 vCPUs (AMD EPYC).", "search for the step's paths with the learned potential PET-MAD and D3(BJ), 3 runs (115 atoms): 1,872 to 3,475 s each on 16 vCPUs (AMD EPYC).", "r²SCAN+rVV10 search for saddles and their ends in the DFT code, with the learned potential PET-MAD choosing the steps, 2 runs (115 atoms): 1,991 to 3,287 s each on 32 vCPUs (AMD EPYC, Intel Xeon).", "rev-vdW-DF2 single point of a molecule in the DFT code, with a search for lower electronic states (27 atoms): 80 s on 8 vCPUs (Intel Xeon).", "optB88-vdW single point of a molecule in the DFT code, with a search for lower electronic states (27 atoms): 24 s on 8 vCPUs (AMD EPYC).", "RPBE single point of a molecule in the DFT code, with a search for lower electronic states (27 atoms): 51 s on 8 vCPUs (Intel Xeon).", "rev-vdW-DF2 single point, with a search for lower electronic states, 3 runs (88 to 115 atoms): 384 to 738 s each on 32 vCPUs (AMD EPYC, Intel Xeon).", "optB88-vdW single point, with a search for lower electronic states, 3 runs (88 to 115 atoms): 335 to 367 s each on 32 vCPUs (AMD EPYC).", "RPBE single point, with a search for lower electronic states, 3 runs (88 to 115 atoms): 352 to 4,683 s each on 32 vCPUs (AMD EPYC, Intel Xeon).", "rev-vdW-DF2 single points on 3 structures in the DFT code, with a search for lower electronic states (115 atoms): 1,703 s on 32 vCPUs (Intel Xeon).", "optB88-vdW single points on 3 structures in the DFT code, with a search for lower electronic states (115 atoms): 2,005 s on 32 vCPUs (Intel Xeon).", "RPBE single points on 3 structures in the DFT code, with a search for lower electronic states (115 atoms): 2,686 s on 32 vCPUs (Intel Xeon).", "r²SCAN+rVV10 force constants by finite differences in the DFT code, 4 runs (115 atoms): 3,002 to 8,025 s each on 32 vCPUs (AMD EPYC, Intel Xeon).", "r²SCAN+rVV10 force constants by finite differences in the DFT code (27 atoms): 2,225 s on 8 vCPUs (AMD EPYC)."]}